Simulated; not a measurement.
{"formula": "SeS", "space_group": "P2_12_12_1", "property": "dielectric response", "method": {"name": "r²SCAN perturbation theory for the field, and r²SCAN+rVV10 finite displacements for the vibrations, at 0 K", "program": "dft", "known_error": "In our tests against measurements, in r²SCAN, electronic permittivities of main-group and closed-shell compounds were typically 4% too high (65 crystals), and static ones under 20 were 4% off (85, mostly measured at room temperature)."}, "notes": ["In our tests on crystals that have gaps under 1.5 eV and no Pb or Bi, the electronic permittivity was up to 40% off.", "The indices and the reflectance, at normal incidence, hold well below the gap and above the vibrations, and the polarisability is by Clausius and Mossotti's relation. A single permittivity is a mean over directions, and the single index and the reflectance follow from the mean electronic permittivity. The principal indices are listed lowest first, and the birefringence is their spread.", "Tensors have x along a and y in the plane of a and b, and a Born tensor is that of the atom at its site's listed position, with a row for each direction of the field. An element's sites are numbered in the structure's order.", "The listed frequencies are harmonic, at Γ and transverse, with each degenerate set given once. Stability away from Γ wasn't calculated.", "The static permittivity is for a cell that keeps its shape, so it leaves out any part from a piezoelectric strain.", "The remaining notes are on the crystal's structure and ground state.", "The gap in r²SCAN+rVV10 is typically 20 to 30% too narrow, by our tests."], "caution": "The crystal's structure or ground state is in some doubt; see the notes after the results.", "values": {"static_permittivity": 6.84, "electronic_permittivity": 6.42, "ionic_permittivity": 0.42, "refractive_index": 2.53, "principal_refractive_indices": [2.378, 2.587, 2.628], "birefringence": 0.249, "reflectance_below_the_gap": 0.188, "electronic_polarisability_Å3_per_formula_unit": 8.04, "static_permittivity_tensor": [[7.25, 0, 0], [0, 7.27, 0], [0, 0, 5.99]], "electronic_permittivity_tensor": [[6.69, 0, 0], [0, 6.9, 0], [0, 0, 5.66]], "born_charges_e": [{"site": "Se1", "mean": 0.59, "tensor": [[1.36, -0.04, -0.33], [-0.17, 0.06, -0.7], [0.04, -0.51, 0.36]]}, {"site": "Se2", "mean": 0.02, "tensor": [[-0.31, 0.31, -0.04], [-0.09, 0.18, 0.04], [-0.03, -0.03, 0.19]]}, {"site": "S1", "mean": -0.37, "tensor": [[-0.75, 0.09, 0.23], [-0.03, -0.2, -0.41], [-0.22, -0.42, -0.17]]}, {"site": "S2", "mean": -0.24, "tensor": [[-0.3, -0.27, -0.13], [0.05, -0.04, 0.32], [0.05, 0.27, -0.38]]}], "infrared_active_frequencies_cm-1": [47, 48, 51, 52, 57, 62, 67, 73, 78, 86, 105, 108, 126, 128, 133, 164, 165, 171, 201, 204, 206, 290, 298, 304, 311, 311, 330, 362, 373, 377, 379, 383, 393], "permittivity_that_each_adds": [0.0, 0.01, 0.0, 0.0, 0.01, 0.05, 0.03, 0.01, 0.03, 0.0, 0.01, 0.03, 0.04, 0.03, 0.0, 0.01, 0.01, 0.0, 0.01, 0.05, 0.0, 0.0, 0.04, 0.0, 0.0, 0.0, 0.0, 0.0, 0.0, 0.0, 0.02, 0.0, 0.0], "other_optical_frequencies_cm-1": [41, 48, 58, 69, 109, 124, 159, 197, 289, 324, 355, 392], "highest_polar_longitudinal_frequency_cm-1": 393}, "structure": {"cell": {"a": 7.356, "b": 6.777, "c": 8.402}, "sites": [["Se", "4a", -0.0025, 0.1759, 0.0736], ["Se", "4a", 0.3114, 0.7745, 0.1034], ["S", "4a", 0.2485, 0.5708, 0.3108], ["S", "4a", 0.2463, 0.0648, 0.2009]], "relaxed_in": "r²SCAN+rVV10", "starting_structure": "a calculated one from the Alexandria database"}, "ground_state": {"method": "r²SCAN+rVV10", "program": "dft", "energy_above_hull_meV_per_atom": 56, "magnetic_order": "none"}, "notes_on_the_results": {"notes": ["Of the 0.42 that the ions add to the mean permittivity, 0.05 comes from the vibration at 204 cm⁻¹ (kinetic energy 85% S and 15% Se), 0.05 from that at 62 cm⁻¹ (76% Se and 24% S) and 0.04 from that at 126 cm⁻¹ (70% Se and 30% S). The polar vibrations' mean frequency, weighted by what each adds and taken over inverse squares, is 100 cm⁻¹. That leaves out those under 57 cm⁻¹, which together add only 0.02.", "The lowest optical vibration's kinetic energy is 79% Se and 21% S, and the highest one's 76% S and 24% Se.", "The remaining notes are on the crystal's structure and ground state.", "The crystal's relaxation moved far from the starting structure.", "Another structure of this formula, one built by analogy with a form of TeSe, in space group P1, lies 14 meV per atom below the crystal."]}, "run_times": {"this_property": ["r²SCAN+rVV10 finite-difference Γ-point phonons with their ground state (16 atoms, 36 k-points): 1.8 min on 16 vCPUs (AMD EPYC).", "r²SCAN DFPT permittivity and Born charges with their ground state (16 atoms, 36 k-points, further k-points of its own for the field's response): 28 s on 16 vCPUs (AMD EPYC).", "Together these used 36 vCPU-minutes."]}}